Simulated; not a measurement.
{"formula": "LiSr2TcO6", "space_group": "P2_1/c", "property": "band gap", "method": {"name": "HSE06, without phonons or spin–orbit coupling, but for the values that name the coupling", "program": "dft", "known_error": "In our tests on 25 oxides of early transition metals to which it gave 2 to 4 eV, HSE06 missed the measured gap, mostly an edge of absorption, by 0.4 eV on average, and was usually too wide."}, "notes": ["Coordinates of k are in the reciprocal axes of the conventional cell."], "structure": {"cell": {"a": 5.572, "b": 5.535, "c": 9.603, "beta": 125.4}, "sites": [["Li", "2a", 0, 0, 0], ["Sr", "4e", 0.2512, 0.0165, 0.7492], ["Tc", "2d", 0.5, 0, 0.5], ["O", "4e", 0.2159, 0.0043, 0.2636], ["O", "4e", 0.2691, 0.7166, 0.0247], ["O", "4e", 0.3103, 0.2417, 0.0246]], "relaxed_in": "r²SCAN", "starting_structure": "a calculated one from the Alexandria database"}, "values": {"band_gap_eV": 2.31, "gap_type": "direct", "valence_top_at": "Γ", "conduction_bottom_at": "Γ", "least_direct_gap_eV": 2.31, "band_gap_with_spin_orbit_eV": 2.31}, "ground_state": {"method": "r²SCAN", "program": "dft", "energy_above_hull_meV_per_atom": 0, "band_gap_eV": 1.44, "magnetic_order": "none"}, "notes_on_the_results": {"notes": ["The valence bands are as high at a point near k = (0, 0, 0.33), to within 0.01 eV.", "Spin–orbit coupling doesn't change the gap in r²SCAN on this structure, and so is taken not to change HSE06's."]}, "run_times": {"this_property": ["HSE06 single point with band energies (20 atoms, 75 k-points, bands at 9 k-points): 61 s on 16 vCPUs (Intel Xeon).", "r²SCAN+SOC single point with band energies (20 atoms, 36 k-points, with a search for the band edges over many further k-points): 10 s on 16 vCPUs (AMD EPYC).", "Together these used 19 vCPU-minutes.", "Of these, the runs added for a study of the band edges with spin–orbit coupling (methods run: r²SCAN+SOC) used 2.7 vCPU-minutes.", "A calculation may also rest on runs that weren't added for it."]}}